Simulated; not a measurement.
{"formula": "Fe2CrO4", "space_group": "P4_1", "property": "Bader charges", "method": {"name": "r²SCAN+U (U = 2.5 eV on Fe and 1 eV on Cr), with Bader's analysis of the density", "program": "our DFT code", "known_error": "In our tests on over 100 crystals, our DFT code's and VASP's mean charges of an element differed by 0.01 e in the median, and by about 0.3 e at most, in perchlorates, where our DFT code's match a calculation with all the electrons."}, "notes": ["Sites are numbered by element in the order of the structure's list, and are given only where an element's atoms differ by 0.05 e or more.", "A Bader charge is not an oxidation state: in a salt it's usually smaller, and in an alloy it also counts how the atoms share the space.", "Our own script averages the atoms' charges, and gives any maximum of the density on a bond between two like atoms of a non-metal or metalloid to those atoms.", "The remaining notes are on the crystal's structure and ground state.", "In our tests on oxides, the gap in r²SCAN with a U missed measured ones by 0.5 eV on average, and was about as often too wide as too narrow.", "r²SCAN+U can choose the wrong magnetic order, or give one to a crystal that really has none.", "With a U, an order of the d orbitals can distort a crystal far more than it really does."], "values": {"mean_charges_e": {"Fe": 1.64, "Cr": 1.88, "O": -1.29}, "charges_of_unlike_sites_e": {"Fe1": 1.47, "Fe2": 1.8}, "mean_basin_volumes_Å3": {"Fe": 9.3, "Cr": 7.5, "O": 12.0}}, "structure": {"cell": {"a": 5.94, "c": 8.389}, "sites": [["Fe", "4a", 0.0019, 0.242, 0], ["Fe", "4a", 0.2544, 0.2585, 0.3772], ["Cr", "4a", 0.247, 0.4999, 0.7529], ["O", "4a", 0.0079, 0.2697, 0.7482], ["O", "4a", 0.0179, 0.7423, 0.7586], ["O", "4a", 0.2563, 0.5196, 0.5143], ["O", "4a", 0.2673, 0.4894, 0.9889]], "relaxed_in": "r²SCAN+U (U = 2.5 eV on Fe and 1 eV on Cr)", "starting_structure": "a calculated one from the Open Quantum Materials Database"}, "ground_state": {"method": "r²SCAN+U", "program": "our DFT code", "energy_above_hull_meV_per_atom": 4, "magnetic_order": "ferrimagnetic"}, "notes_on_the_results": {"notes": ["The remaining notes are on the crystal's structure and ground state.", "The crystal's structure is within 0.1 Å of space group P4_122.", "The crystal's relaxation began in space group P4_122 with 28 atoms in the primitive cell, and didn't keep that symmetry."]}, "run_times": {"this_property": ["Our DFT code, r²SCAN+U single point with Bader charges (28 atoms, 150 k-points, spin-polarised): 90 s on 16 vCPUs (AMD EPYC)."]}}